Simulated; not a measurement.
{"formula": "Sr2Si", "space_group": "Pnma", "property": "electric field gradients and quadrupole couplings", "method": {"name": "r²SCAN", "program": "dft", "known_error": "In our tests on 74 crystals, 83 quadrupole couplings of various elements lay typically 10% from the measured ones, and within 25% four times in five, though small ones can be far off."}, "notes": ["The gradients are for atoms at rest. Vzz is the tensor's principal value of largest size. A coupling is the size of eQVzz/h, for the isotope's tabulated quadrupole moment Q (Stone, IAEA, INDC(NDS)-0833, 2021). A site's number counts its element's sites in the structure's order."], "values": {"sites": {"Sr1": {"Vzz_1e21_V_per_m2": 2.57, "asymmetry": 0.41, "Vzz_axis": "at 30° to its shortest bond (to Si)", "isotope": "87Sr", "quadrupole_coupling_size_MHz": 19.0, "highest_NQR_line_MHz": 3.12}, "Sr2": {"Vzz_1e21_V_per_m2": 2.89, "asymmetry": 0.32, "Vzz_axis": "along a (towards a neighbouring Si)", "isotope": "87Sr", "quadrupole_coupling_size_MHz": 21.3, "highest_NQR_line_MHz": 3.52}, "Si": {"Vzz_1e21_V_per_m2": 0.37, "asymmetry": 0.26}}}, "structure": {"cell": {"a": 8.126, "b": 5.142, "c": 9.584}, "sites": [["Sr", "4c", 0.0178, 0.25, 0.1736], ["Sr", "4c", 0.1505, 0.25, 0.5787], ["Si", "4c", 0.2529, 0.25, 0.8986]], "relaxed_in": "r²SCAN", "starting_structure": "a measured one from the Crystallography Open Database"}, "ground_state": {"method": "r²SCAN", "program": "dft", "energy_above_hull_meV_per_atom": 0, "magnetic_order": "none"}, "notes_on_the_results": {"notes": ["The remaining notes are on the crystal's structure and ground state.", "At its size, the gap in r²SCAN is typically 20 to 40% too narrow, by our tests, and can be under half the real one."]}, "run_times": {"this_property": ["r²SCAN single point with electric field gradients (12 atoms, 108 k-points): 7 s on 4 vCPUs (AMD EPYC)."]}}